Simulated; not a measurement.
{"formula": "La6PdAl2", "space_group": "P-62m", "property": "relaxed structure and formation energy", "method": {"name": "r²SCAN", "program": "dft", "known_error": "On alloys and other crystals with few anions or none in our tests, it missed measured formation enthalpies by 0.05 eV per atom and volumes by 1.5% on average. Its competing phases and elements may have used any of our builds. Put on one zero, their energies agreed within 0.13 meV per atom in nine of ten, but about one magnetic run in fifty ended in another state."}, "notes": ["A learned potential took the relaxation's first steps, and DFT finished it. No distortion of lower symmetry was looked for, except any that an order of spins or orbitals brings, so the crystal may be unstable against one.", "The hull is built from a list of measured and predicted phases of these elements, in the same method. Most of those were relaxed by a learned potential and then loosely by DFT, which in a few left the potential's cell as it was.", "In our tests the cohesive energies of 22 transition metals missed by 0.4 eV per atom on average, and a compound carries its elements' errors in proportion.", "The states at the Fermi level are averaged over about 0.1 eV.", "A label such as La1 counts that element's sites, in the structure's order.", "The formation energy is relative to double hcp La, fcc Pd (ferromagnetic in r²SCAN, unlike the real metal; the moments lower that metal by about 10 meV per Pd atom) and fcc Al.", "Our list of phases has no other structure of this formula, so none was compared."], "caution": "Some of these results are doubtful; see the notes after them.", "values": {"formation_energy_eV_per_atom": -0.358, "energy_above_hull_meV_per_atom": 57, "cohesive_energy_eV_per_atom": 4.23, "band_gap_eV": 0.0, "states_at_fermi_level_per_eV_per_atom": 1.11, "unenhanced_sommerfeld_coefficient_mJ_per_K2_per_mol_of_atoms": 2.62, "density_g_per_cm3": 6.01, "volume_Å3_per_atom": 30.5, "magnetic_order": "antiferromagnetic", "kind_of_order_is_decided_in_this_method": false, "net_moment_μB_per_formula_unit": 0.0, "dimensions_of_bonding": 3, "is_polar": false, "nearest_neighbours_Å": {"La–Pd": 3.0, "La–Al": 3.36}, "neighbours": {"La1": "4 Al at 3.36 Å, 8 La (2 at 3.64, 4 at 3.75 and 2 at 3.93 Å) and 1 Pd at 3.65 Å", "La2": "2 Pd at 3.00 Å (82° apart), 2 Al at 3.41 Å and 10 La (2 at 3.64, 4 at 3.75 and 4 at 3.93 Å)", "Pd": "9 La (6 at 3.00 and 3 at 3.65 Å)", "Al": "9 La (6 at 3.36 and 3 at 3.41 Å)"}, "shortest_distances_of_other_pairs_Å": {"Pd–Pd": 3.93, "Al–Al": 3.93}, "lowest_mixture_of_other_formulas": [{"formula": "La3Al", "space_group": "P6_3/mmc", "share_of_atoms": 0.37, "formation_energy_eV_per_atom": -0.259, "structure_is_from": "the Materials Project"}, {"formula": "La7Pd3", "space_group": "P6_3mc", "share_of_atoms": 0.37, "formation_energy_eV_per_atom": -0.534, "structure_is_from": "the Materials Project"}, {"formula": "LaAl", "space_group": "Cmcm", "share_of_atoms": 0.259, "formation_energy_eV_per_atom": -0.466, "structure_is_from": "the Materials Project"}], "energy_above_that_mixture_meV_per_atom": 57}, "structure": {"cell": {"a": 8.984, "c": 3.928}, "sites": [["La", "3f", 0.4062, 0, 0], ["La", "3g", 0.7473, 0, 0.5], ["Pd", "1a", 0, 0, 0], ["Al", "2d", "1/3", "2/3", 0.5]], "relaxed_in": "r²SCAN", "before_relaxation": {"source": "a calculated one from the Alexandria database", "space_group": "P-62m", "cell": {"a": 8.97, "c": 3.866}, "sites": [["La", "3f", 0.404, 0, 0], ["La", "3g", 0.7429, 0, 0.5], ["Pd", "1a", 0, 0, 0], ["Al", "2d", "1/3", "2/3", 0.5]]}}, "notes_on_the_results": {"notes": ["The magnetic order is undecided, since the lowest states are too close to rank with confidence. Only some starts reach its moments, and DFT often gives such a metal moments that the real one lacks, so this one's may not be real.", "In its magnetic order, a distortion shifts atoms by up to 0.02 Å, which is averaged out in the structure that is given."]}, "run_times": {"relaxation_and_ground_state": ["The learned potential PET-MAD, first guess at the structure, which DFT may not use (9 atoms): 13 s on 4 vCPUs (AMD EPYC).", "r²SCAN single point, 14 runs (9 atoms): from 13 s (160 k-points, light settings) to 92 s (144 k-points, spin-polarised, light settings) on 4 vCPUs (AMD EPYC), summing to 8.4 min.", "r²SCAN single point, 6 runs (spin-polarised): from 31 s (9 atoms, 144 k-points, light settings) to 4.1 min (18 atoms, 234 k-points) on 16 vCPUs (AMD EPYC), summing to 9.4 min.", "r²SCAN relaxation, 4 runs: from 14 s (9 atoms, 225 k-points, 7 steps) to 2.9 min (18 atoms, 234 k-points, spin-polarised, 5 steps) on 16 vCPUs (AMD EPYC), summing to 7.7 min.", "r²SCAN single point with band energies (18 atoms, 234 k-points, bands at 108 k-points, spin-polarised): 2.8 min on 16 vCPUs (AMD EPYC).", "Together these used 5.9 vCPU-hours."]}}